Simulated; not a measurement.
{"material": "amorphous SiO₂/largely crystalline HfO₂ with an oxide layer of 50% Be and 50% Sn", "family": "dipole layers between amorphous silica and largely crystalline hafnia", "design": {"dopant": "Sn", "codopant": "Be", "share": 50}, "added_cations_1e14_per_cm2": {"Be": 3.63, "Sn": 3.63}, "method": "Learned potentials made this structure. NEP89 quenched the two films, and PET-MAD relaxed them, and then, with every mass set to 25 u, melted the middle of the stack at 5000 K, held it at 3200 K for 4.5 ps, cooled it to 1400 K in 9 ps and then to 100 K, and relaxed it. r²SCAN at 500 eV (PAW, Γ point, dipole correction) then relaxed it for up to 12 steps, towards 0.12 eV/Å. Atoms tagged 0 stayed where the potentials put them, and those tagged 2 moved as one body. The undoped stacks' and crystalline oxides' values were calculated beforehand in the DFT code, with the same PAW files. A threshold shift is the vacuum step of a blank, which is the same stack with a layer of HfO₂, less this stack's.", "check_against_measurements": "This method missed its check: for six elements, differences between mean shifts were 0.32 V off, where 0.25 was allowed and predicting no change gives 0.44. That supports a large change's direction, and not its size. The other quantities are unchecked. No measured shift was compared for Be. No measured shift was compared for Sn.", "limits": "There is no silicon channel, gate metal or fixed charge, and the layer was put at the interface by hand. The potentials have no explicit long-range electrostatics. PET-MAD's energies favour large dipoles more than r²SCAN's do, so it probably exaggerates differences between layers. The slab's free faces can set its gap. The melt's height is fixed by an assumed volume for each oxide, which the added thickness mostly repeats.", "note": "This is one small glass. Its step scatters from glass to glass by 0.6 to 1.2 V, depending on the layer, so only the mean of many is a prediction. A state's shares are as the DFT code divides it among the atoms, and another division would give other shares.", "zero_of_the_shifts": "The blank only adds HfO₂ to HfO₂, which should shift nothing, yet its vacuum step lies 0.26 ± 0.05 V from that of the stack with no layer, for an unknown cause. So the zero of these shifts is unsure by about that much, and those from the blank were mostly more negative than the measured ones.", "threshold_shift_of_all_cells_V": {"mean": -0.002, "standard_error": 0.074, "cells": 120, "mean_from_the_stack_with_no_layer": 0.257}, "r2SCAN": {"vacuum_step_hafnia_less_silica_eV": -1.986, "slab_gap_eV": 3.323, "highest_filled_state_shares": {"Si": 0.03, "O": 0.96, "Hf": 0.0, "Sn": 0.01, "Be": 0.01}, "lowest_empty_state_shares": {"Si": 0.02, "O": 0.56, "Hf": 0.07, "Sn": 0.33, "Be": 0.02}, "threshold_shift_V": 0.073, "largest_force_left_eV_per_angstrom": 0.089, "dopants": {"Be": {"effective_coordination_number": 3.12, "oxygen_bond_angstrom": 1.566, "share_of_its_oxygens_on_Si": 0.55, "share_of_its_oxygens_on_Hf": 0.18}, "Sn": {"effective_coordination_number": 4.55, "oxygen_bond_angstrom": 2.009, "share_of_its_oxygens_on_Si": 0.47, "share_of_its_oxygens_on_Hf": 0.47}}, "Si_O_Si_bridges": 40, "oxygens_on_one_Si": 16, "O_O_bonds": 0}, "structure_from_the_learned_potentials": {"cell_angstrom": [10.5, 10.5, 29.0], "elements": "Si Si O O O O Si Si O Si Si Si O O Si O O O O O Si Si Si O Si Si O O Si Si O Si O O O O O Si Si O O O O O O O O O O O Si O Si O O O Si O O O Si O O O O O O O O Si Si O O O O O O O O Hf Hf O Hf Hf O O Hf O O Hf Hf O O O Hf O O O O O O O Hf O O Hf Hf Hf Hf O O Hf Hf O O O Hf Hf O O O O O O Hf O O Hf Hf O O O O Hf O O Hf O O O Hf O Hf O O O Sn O O O O O O Be O Be Sn O Sn O O Be Sn Be", "tags": "01010001011101111101010101100000111011110001101110110101101000011001101012222211222222211221121212121111111222211221222111212212121221111122111111111111111111111111", "positions_angstrom": [[0.085, 1.847, 6.56], [1.123, 8.213, 9.621], [5.733, 1.923, 9.222], [1.843, 3.5, 11.932], [9.48, 2.924, 5.928], [9.494, 8.159, 6.5], [8.336, 3.964, 6.555], [1.402, 7.432, 16.559], [6.788, 7.422, 6.27], [3.068, 2.627, 11.392], [6.864, 1.91, 10.372], [6.797, 0.387, 12.935], [6.843, 3.628, 5.981], [2.702, 6.058, 11.3], [4.183, 6.716, 11.374], [4.378, 2.878, 12.32], [4.13, 7.746, 12.679], [1.495, 8.632, 15.538], [8.656, 5.58, 6.451], [8.924, 7.229, 13.496], [0.212, 9.227, 6.851], [9.432, 4.711, 11.542], [4.4, 2.756, 8.827], [8.701, 4.462, 13.03], [8.275, 7.118, 6.932], [8.888, 7.132, 9.964], [1.576, 9.035, 10.926], [4.267, 8.167, 5.488], [3.259, 9.254, 6.238], [3.869, 7.798, 8.607], [1.657, 8.867, 6.127], [5.261, 3.991, 6.242], [8.141, 9.848, 13.111], [8.474, 5.775, 10.747], [2.543, 5.193, 13.731], [4.216, 2.88, 5.617], [0.208, 9.46, 13.244], [10.472, 2.142, 15.251], [5.417, 8.411, 13.407], [3.513, 3.332, 10.0], [1.594, 2.156, 6.01], [10.28, 0.24, 6.364], [2.362, 7.375, 9.035], [4.611, 7.616, 10.067], [5.242, 7.622, 17.787], [8.092, 7.309, 8.552], [8.305, 1.638, 9.68], [2.624, 1.106, 11.158], [6.719, 3.309, 11.217], [3.715, 9.208, 7.809], [5.578, 3.996, 12.192], [8.616, 8.38, 10.972], [5.203, 6.975, 6.167], [5.479, 10.035, 13.357], [8.313, 3.641, 8.136], [6.624, 0.664, 11.362], [8.187, 8.257, 12.523], [0.012, 2.103, 8.161], [10.48, 7.074, 9.769], [4.516, 6.73, 7.607], [3.172, 1.799, 6.288], [5.078, 5.465, 5.542], [3.427, 1.845, 7.899], [0.291, 5.453, 12.056], [9.777, 3.572, 10.4], [3.462, 0.288, 5.731], [4.916, 3.97, 7.854], [5.177, 5.439, 11.551], [9.203, 3.073, 15.759], [9.313, 2.744, 9.029], [1.844, 5.092, 12.281], [0.502, 9.185, 8.469], [5.08, 4.062, 18.095], [4.3, 4.225, 21.699], [1.824, 2.47, 23.457], [4.633, 5.975, 23.51], [9.882, 2.468, 23.511], [1.824, 5.972, 23.457], [7.75, 5.464, 15.241], [2.764, 4.565, 15.568], [3.19, 9.472, 21.984], [7.073, 9.473, 23.455], [5.778, 7.721, 23.085], [0.526, 4.217, 23.086], [4.3, 0.723, 21.7], [1.772, 7.722, 21.498], [0.525, 7.718, 23.085], [1.344, 5.971, 15.987], [8.147, 9.277, 19.816], [0.528, 0.718, 23.086], [8.441, 9.471, 21.983], [0.412, 2.279, 19.218], [5.705, 5.896, 19.646], [9.552, 0.719, 21.699], [4.923, 2.143, 17.277], [7.023, 7.718, 21.498], [3.707, 2.663, 15.697], [1.824, 9.47, 23.457], [0.575, 9.751, 18.858], [7.074, 5.973, 23.458], [0.019, 7.663, 17.523], [2.904, 9.408, 19.826], [6.591, 3.958, 19.448], [6.628, 7.828, 12.511], [8.482, 0.636, 17.894], [1.41, 7.804, 19.452], [1.472, 4.181, 19.328], [3.189, 5.974, 21.984], [5.775, 0.721, 23.086], [4.632, 9.471, 23.51], [7.07, 2.47, 23.455], [4.292, 9.442, 18.208], [9.301, 5.916, 18.194], [9.883, 5.969, 23.508], [1.773, 4.221, 21.5], [2.542, 0.645, 13.987], [8.439, 2.468, 21.985], [8.44, 5.969, 21.983], [4.63, 2.474, 23.512], [5.6, 9.376, 19.698], [2.85, 2.6, 19.885], [5.727, 0.195, 17.563], [9.55, 4.217, 21.7], [8.185, 2.424, 19.796], [3.19, 2.473, 21.983], [7.022, 0.72, 21.499], [0.172, 1.296, 16.689], [5.775, 4.222, 23.087], [9.27, 2.621, 17.976], [7.02, 4.222, 21.501], [8.282, 6.172, 19.878], [1.773, 0.723, 21.499], [9.551, 7.72, 21.696], [6.806, 7.655, 19.398], [5.992, 4.273, 13.714], [2.88, 6.087, 19.856], [6.987, 0.477, 19.316], [6.551, 2.611, 16.352], [4.301, 7.723, 21.697], [9.882, 9.468, 23.51], [1.886, 0.891, 19.372], [0.385, 6.08, 19.554], [4.154, 5.827, 18.277], [5.725, 2.095, 19.305], [2.614, 4.514, 17.744], [7.698, 7.136, 17.507], [7.423, 3.369, 14.737], [5.63, 8.072, 14.969], [3.209, 0.681, 17.864], [7.171, 1.644, 13.793], [4.469, 5.691, 16.14], [1.381, 2.932, 15.039], [7.977, 4.298, 18.033], [2.644, 1.884, 14.818], [9.515, 9.459, 15.379], [8.515, 5.811, 13.866], [1.769, 10.34, 12.396], [2.593, 7.68, 17.732], [6.305, 6.629, 16.062], [10.468, 4.288, 17.89], [10.021, 1.313, 13.985], [9.511, 10.375, 13.9], [9.926, 9.926, 17.23], [0.313, 8.921, 14.659]]}, "structure_after_r2SCAN": {"cell_angstrom": [10.5, 10.5, 29.0], "elements": "Si Si O O O O Si Si O Si Si Si O O Si O O O O O Si Si Si O Si Si O O Si Si O Si O O O O O Si Si O O O O O O O O O O O Si O Si O O O Si O O O Si O O O O O O O O Si Si O O O O O O O O Hf Hf O Hf Hf O O Hf O O Hf Hf O O O Hf O O O O O O O Hf O O Hf Hf Hf Hf O O Hf Hf O O O Hf Hf O O O O O O Hf O O Hf Hf O O O O Hf O O Hf O O O Hf O Hf O O O Sn O O O O O O Be O Be Sn O Sn O O Be Sn Be", "tags": "01010001011101111101010101100000111011110001101110110101101000011001101012222211222222211221121212121111111222211221222111212212121221111122111111111111111111111111", "positions_angstrom": [[0.085, 1.847, 6.56], [1.112, 8.191, 9.6], [5.733, 1.923, 9.222], [1.783, 3.485, 11.877], [9.48, 2.924, 5.928], [9.494, 8.159, 6.5], [8.336, 3.964, 6.555], [1.311, 7.17, 16.403], [6.788, 7.422, 6.27], [3.014, 2.601, 11.376], [6.852, 1.873, 10.372], [6.775, 0.301, 12.874], [6.843, 3.628, 5.981], [2.665, 6.028, 11.255], [4.147, 6.674, 11.347], [4.304, 2.843, 12.338], [4.087, 7.7, 12.651], [1.401, 8.294, 15.305], [8.656, 5.58, 6.451], [8.889, 7.147, 13.48], [0.212, 9.227, 6.851], [9.422, 4.68, 11.527], [4.4, 2.756, 8.827], [8.692, 4.384, 13.0], [8.275, 7.118, 6.932], [8.888, 7.092, 9.947], [1.608, 8.987, 10.899], [4.267, 8.167, 5.488], [3.259, 9.254, 6.238], [3.869, 7.798, 8.607], [1.657, 8.867, 6.127], [5.261, 3.991, 6.242], [8.092, 9.754, 13.068], [8.464, 5.74, 10.733], [2.519, 5.138, 13.68], [4.216, 2.88, 5.617], [0.132, 9.314, 13.12], [10.452, 1.964, 15.134], [5.384, 8.335, 13.374], [3.509, 3.312, 10.006], [1.594, 2.156, 6.01], [10.28, 0.24, 6.364], [2.362, 7.375, 9.035], [4.606, 7.592, 10.066], [5.178, 7.413, 17.679], [8.092, 7.309, 8.552], [8.308, 1.643, 9.7], [2.543, 1.086, 11.184], [6.674, 3.248, 11.248], [3.715, 9.208, 7.809], [5.518, 3.946, 12.191], [8.594, 8.325, 10.96], [5.203, 6.975, 6.167], [5.469, 9.957, 13.344], [8.313, 3.641, 8.136], [6.588, 0.583, 11.305], [8.146, 8.166, 12.494], [0.012, 2.103, 8.161], [10.478, 7.044, 9.747], [4.516, 6.73, 7.607], [3.172, 1.799, 6.288], [5.078, 5.465, 5.542], [3.427, 1.845, 7.899], [0.256, 5.452, 12.063], [9.797, 3.565, 10.385], [3.462, 0.288, 5.731], [4.916, 3.97, 7.854], [5.129, 5.389, 11.55], [9.192, 2.9, 15.646], [9.313, 2.744, 9.029], [1.808, 5.07, 12.236], [0.502, 9.185, 8.469], [5.041, 3.85, 17.963], [4.236, 3.997, 21.559], [1.759, 2.242, 23.317], [4.568, 5.747, 23.371], [9.818, 2.24, 23.371], [1.759, 5.744, 23.318], [7.749, 5.345, 15.203], [2.719, 4.369, 15.462], [3.125, 9.244, 21.844], [7.008, 9.246, 23.315], [5.713, 7.493, 22.945], [0.461, 3.989, 22.946], [4.235, 0.495, 21.56], [1.708, 7.495, 21.358], [0.46, 7.49, 22.945], [1.203, 5.674, 15.927], [8.091, 9.057, 19.679], [0.464, 0.49, 22.947], [8.376, 9.243, 21.844], [0.368, 2.041, 19.073], [5.643, 5.684, 19.526], [9.488, 0.491, 21.559], [4.904, 1.935, 17.139], [6.958, 7.49, 21.358], [3.692, 2.479, 15.592], [1.759, 9.242, 23.317], [0.533, 9.542, 18.713], [7.01, 5.746, 23.318], [-0.056, 7.474, 17.377], [2.858, 9.181, 19.68], [6.55, 3.756, 19.304], [6.59, 7.734, 12.482], [8.431, 0.422, 17.76], [1.358, 7.583, 19.302], [1.415, 3.958, 19.195], [3.124, 5.746, 21.844], [5.71, 0.493, 22.946], [4.567, 9.243, 23.371], [7.006, 2.242, 23.316], [4.252, 9.241, 18.068], [9.245, 5.704, 18.046], [9.818, 5.741, 23.369], [1.708, 3.993, 21.361], [2.535, 0.411, 13.998], [8.375, 2.24, 21.845], [8.375, 5.741, 21.844], [4.565, 2.247, 23.372], [5.544, 9.177, 19.566], [2.799, 2.375, 19.748], [5.695, -0.014, 17.432], [9.486, 3.989, 21.56], [8.135, 2.213, 19.658], [3.125, 2.246, 21.844], [6.958, 0.492, 21.36], [0.129, 1.09, 16.554], [5.71, 3.994, 22.947], [9.218, 2.408, 17.843], [6.955, 3.995, 21.361], [8.223, 5.94, 19.738], [1.708, 0.496, 21.359], [9.486, 7.492, 21.557], [6.745, 7.442, 19.272], [5.96, 4.215, 13.711], [2.818, 5.864, 19.724], [6.93, 0.267, 19.178], [6.538, 2.419, 16.237], [4.236, 7.495, 21.557], [9.818, 9.241, 23.37], [1.845, 0.671, 19.23], [0.325, 5.877, 19.402], [4.102, 5.604, 18.161], [5.681, 1.888, 19.176], [2.564, 4.292, 17.624], [7.636, 6.949, 17.396], [7.419, 3.268, 14.658], [5.592, 7.95, 14.928], [3.168, 0.467, 17.72], [7.179, 1.575, 13.69], [4.419, 5.505, 16.032], [1.367, 2.745, 14.94], [7.922, 4.088, 17.885], [2.622, 1.686, 14.767], [9.467, 9.298, 15.258], [8.51, 5.718, 13.842], [1.704, 10.267, 12.372], [2.507, 7.427, 17.566], [6.238, 6.451, 15.959], [10.403, 4.064, 17.796], [10.024, 1.166, 13.842], [9.485, 10.236, 13.804], [9.867, 9.717, 17.103], [0.191, 8.648, 14.489]]}, "run_times": ["melt and quench of 2 cells with the learned potential PET-MAD, 64 runs (164 atoms): 2,167 to 7,486 s each on 4 vCPUs (AMD EPYC, Intel Xeon).", "r²SCAN relaxation, 128 runs (164 atoms): 135 to 988 s each on 16 vCPUs (AMD EPYC, Intel Xeon).", "HSE06 single point, 4 runs (164 atoms): 730 to 1,393 s each on 16 vCPUs (AMD EPYC, Intel Xeon)."]}